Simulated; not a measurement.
{"formula": "Cs2NaLaCl6", "space_group": "Fm-3m", "property": "refractive index and optical absorption", "method": {"name": "r²SCAN+rVV10 by independent particles, moved to HSE06's gap, without excitons, local fields, phonons or spin–orbit coupling", "program": "dft", "known_error": "In our tests on 54 crystals with direct gaps over 1.2 eV, it missed the refractive index measured below the gap by 3% on average, while Abbe numbers were about a quarter too high, and absorption near the edge was often only half the measured."}, "notes": ["r²SCAN+rVV10 misplaces the f levels of La, so the transitions from or to them are unreliable.", "The onsets rest on HSE06's gap, which is too narrow in such halides, and leave out excitons, which lower a real edge and so take back part of that error. In our tests on five, that gap lay from 1.5 eV under the measured edge of absorption to 0.3 above it.", "The remaining notes are on the crystal's structure and ground state.", "The gap of a halide in r²SCAN+rVV10 is typically 25 to 35% too narrow, by our tests."], "caution": "Some of these results are doubtful; see the notes after them.", "structure": {"cell": {"a": 10.897}, "sites": [["Cs", "8c", 0.25, 0.25, 0.25], ["Na", "4a", 0, 0, 0], ["La", "4b", 0.5, 0.5, 0.5], ["Cl", "24e", 0.2471, 0, 0]], "relaxed_in": "r²SCAN+rVV10", "starting_structure": "a calculated one from the Materials Project"}, "values": {"refractive_index_at_long_wavelengths": 1.65, "electronic_permittivity": 2.73, "refractive_index_at_589_nm": 1.67, "abbe_number": 46, "onset_of_direct_absorption_at_1_per_μm_eV": 6.61, "onset_above_band_gap_eV": 0.08, "onset_of_direct_absorption_at_10_per_μm_eV": 6.71, "direct_absorption_at_589_nm_per_μm": 0, "efficiency_of_an_ideal_solar_cell_0.5_μm_thick_by_direct_absorption_percent": 0.0}, "ground_state": {"method": "r²SCAN+rVV10", "program": "dft", "energy_above_hull_meV_per_atom": 17, "magnetic_order": "none"}, "notes_on_the_results": {"notes": ["Every transition is moved up by 1.13 eV, which makes the least direct gap 6.52 eV, as in HSE06. That is also its band gap.", "The transition across r²SCAN+rVV10's least direct gap, at Γ, is forbidden or nearly so: its Kane energy 2|p|²/m is under 0.01 eV. The first transition at that point whose mean Kane energy is 1 eV or more lies 0.20 eV higher.", "Up to 14 eV, the mean ε₂, smoothed, has peaks of 4.3 at 7.5 eV, 4.0 at 9.3 eV and 4.4 at 10.3 eV.", "Spin–orbit coupling, which is left out, narrows the band gap by 0.08 eV, and may move the onsets by as much."]}, "run_times": {"this_property": ["HSE06 single point with band energies (10 atoms, 16 k-points, bands at 2 k-points): 15 s on 16 vCPUs (AMD EPYC).", "r²SCAN+rVV10 single point with independent-particle optics, 2 runs (10 atoms, 4×4×4 k-mesh): 18 s (1 k-point for the optics, 43 empty bands) and 1.7 min (69 empty bands) on 4 vCPUs (AMD EPYC).", "Together these used 12 vCPU-minutes."]}}